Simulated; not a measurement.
{"formula": "SrNiH4", "space_group": "Cmcm", "property": "relaxed structure and formation energy", "method": {"name": "r²SCAN", "program": "dft", "known_error": "On magnetic metals in our tests, it missed measured formation enthalpies by 0.08 eV per atom and volumes by 2% on average. Its competing phases and elements may have used any of our builds. Put on one zero, their energies agreed within 0.13 meV per atom in nine of ten, but about one magnetic run in fifty ended in another state."}, "notes": ["A learned potential took the relaxation's first steps, and DFT finished it. No distortion of lower symmetry was looked for, except any that an order of spins or orbitals brings, so the crystal may be unstable against one.", "The hull is built from a list of measured and predicted phases of these elements, in the same method. Most of those were relaxed by a learned potential and then loosely by DFT, which in a few left the potential's cell as it was.", "In our tests the cohesive energies of 22 transition metals missed by 0.4 eV per atom on average, and a compound carries its elements' errors in proportion.", "The formation energy leaves out zero-point energy, which matters with so much hydrogen.", "A label such as H1 counts that element's sites, in the structure's order.", "Our list of phases has no other structure of this formula, so none was compared.", "r²SCAN can give a metal moments that are too large, or that the real one lacks, and can choose the wrong order."], "caution": "Some of these results are doubtful; see the notes after them.", "structure": {"cell": {"a": 3.686, "b": 12.382, "c": 5.133}, "sites": [["Sr", "4c", 0, 0.3658, 0.25], ["Ni", "4c", 0, 0.0913, 0.25], ["H", "4a", 0, 0, 0], ["H", "4c", 0, 0.5858, 0.25], ["H", "8f", 0, 0.1821, 0.0303]], "relaxed_in": "r²SCAN", "before_relaxation": {"source": "a calculated one from the Alexandria database", "space_group": "Cmcm", "cell": {"a": 3.696, "b": 12.341, "c": 5.136}, "sites": [["Sr", "4c", 0, 0.3675, 0.25], ["Ni", "4c", 0, 0.0907, 0.25], ["H", "4a", 0, 0, 0], ["H", "4c", 0, 0.585, 0.25], ["H", "8f", 0, 0.1818, 0.0341]]}}, "values": {"formation_energy_eV_per_atom": -0.426, "energy_above_hull_meV_per_atom": 12, "cohesive_energy_eV_per_atom": 3.06, "band_gap_eV": 0.0, "states_at_fermi_level_per_eV_per_atom": 0.02, "unenhanced_sommerfeld_coefficient_mJ_per_K2_per_mol_of_atoms": 0.05, "density_g_per_cm3": 4.26, "volume_Å3_per_atom": 9.76, "magnetic_order": "antiferromagnetic", "kind_of_order_is_decided_in_this_method": true, "net_moment_μB_per_formula_unit": 0.0, "dimensions_of_bonding": 3, "is_polar": false, "nearest_neighbours_Å": {"Ni–H": 1.59, "Sr–H": 2.41}, "neighbours": {"Sr": "13 H at 2.41 to 2.79 Å", "Ni": "6 H (2 at 1.59, 2 at 1.71 and 2 at 1.84 Å) [NiH₆ octahedron, uneven bonds, angles 86 to 97°]", "H1": "2 Ni at 1.71 Å (180° apart) and 4 Sr at 2.79 Å", "H2": "2 Ni at 1.84 Å (176° apart) and 3 Sr (2 at 2.64 and 1 at 2.72 Å)", "H3": "1 Ni at 1.59 Å and 3 Sr (2 at 2.41 and 1 at 2.54 Å)"}, "shortest_distances_of_other_pairs_Å": {"Sr–Ni": 3.2, "Ni–Ni": 3.42, "Sr–Sr": 3.69}, "lowest_mixture_of_other_formulas": [{"formula": "SrNi2H6", "space_group": "P6/mmm", "share_of_atoms": 0.5, "formation_energy_eV_per_atom": -0.343, "structure_is_by_analogy": true}, {"formula": "Sr2NiH6", "space_group": "Cmce", "share_of_atoms": 0.5, "formation_energy_eV_per_atom": -0.534, "structure_is_by_analogy": true}], "energy_above_that_mixture_meV_per_atom": 12}, "notes_on_the_results": {"notes": ["The states at the Fermi level are averaged over about 0.1 eV. Its bands overlap so little that this average may be what gives it most of them, so they and the Sommerfeld coefficient are only rough.", "Through its 13 H, Sr shares faces with 4 Sr and 6 Ni, edges with 4 Sr and 1 Ni, and corners with 6 Sr. Through its 6 H, Ni shares faces with 6 Sr, an edge with 1 Sr, and corners with 4 Ni (Ni–H–Ni 176 to 180°).", "The formation energy is relative to fcc Sr (ferromagnetic in r²SCAN, unlike the real metal; the moments lower that metal by about 8 meV per Sr atom), ferromagnetic fcc Ni and H₂ molecules.", "The relaxed crystal is itself among the listed phases, one from Alexandria.", "It has no gap, as the valence and conduction bands overlap, by at least 0.20 eV.", "Its bands, in r²SCAN, touch or overlap only slightly, and that functional can close a real gap."]}, "run_times": {"relaxation_and_ground_state": ["The learned potential PET-OMat, first guess at the structure, which DFT may not use (12 atoms): 13 s on 4 vCPUs (AMD EPYC).", "r²SCAN single point, 6 runs (12 atoms): from 4 s (72 k-points, spin-polarised) to 15 s (270 k-points, spin-polarised, light settings) on 4 vCPUs (AMD EPYC), summing to 49 s.", "r²SCAN single point, 13 runs (spin-polarised): from 4 s (12 atoms, 420 k-points, light settings) to 23 s (24 atoms, 360 k-points) on 16 vCPUs, summing to 2.0 min.", "r²SCAN relaxation, 3 runs (spin-polarised): from 10 s (12 atoms, 320 k-points, 10 steps) to 28 s (24 atoms, 160 k-points, 7 steps) on 16 vCPUs, summing to 59 s.", "r²SCAN single point with band energies, 2 runs (24 atoms, 360 k-points, spin-polarised): 30 s (bands at 10 k-points) and 50 s (bands at 272 k-points) on 16 vCPUs (Intel Xeon).", "Together these used 73 vCPU-minutes."]}}